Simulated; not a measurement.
{"formula": "CaSbCl6", "space_group": "C2/m", "property": "magnetic ground state among collinear orders", "method": {"name": "r²SCAN+rVV10", "program": "dft", "known_error": "On insulators without a U in our tests, it told rightly whether a magnet has a net moment or is an antiferromagnet in 124 of 135, missed measured ordered moments by 0.4 μB on average, and gave an order to 9 of 22 that really have none. Its competing phases and elements may have used any of our builds. Put on one zero, their energies agreed within 0.13 meV per atom in nine of ten, but about one magnetic run in fifty ended in another state."}, "notes": ["The moments are spins alone, and a site's is that within a sphere whose radius is about 0.4 of its atom's shortest bond.", "A label such as Cl1 counts that element's sites, in the structure's order.", "The values with spin–orbit coupling rest on a further run, with no atom moved and the spins started along c. All the others leave it out."], "caution": "Some of these results are doubtful; see the notes after them.", "structure": {"cell": {"a": 6.56, "b": 10.839, "c": 6.48, "beta": 106.62}, "sites": [["Ca", "2a", 0, 0, 0], ["Sb", "2d", 0, 0.5, 0.5], ["Cl", "4i", 0.2484, 0, 0.7283], ["Cl", "8j", 0.2225, 0.3372, 0.7403]], "relaxed_in": "r²SCAN+rVV10", "starting_structure": "a calculated one from the Alexandria database"}, "values": {"magnetic_order": "antiferromagnetic", "kind_of_order_is_decided_in_this_method": true, "net_moment_μB_per_formula_unit": 0.0, "site_moments_μB": {"Sb": [0.18, -0.18], "Cl1": [0.08, -0.08], "Cl2": [0.1, -0.1]}, "with_spin_orbit": {"sizes_of_spin_moments_μB": {"Sb": 0.18}}, "without_it_on_the_same_k_points": {"sizes_of_spin_moments_μB": {"Sb": 0.18}}, "list_of_orders": [{"order": "the ground state's order (spins opposed in none of the Sb–Sb pairs at 6.33 Å and all at 6.49 Å)", "energy_meV_per_magnetic_atom": -3.6}, {"order": "spins opposed in half of the Sb–Sb pairs at 6.33 Å and none at 6.49 Å", "energy_meV_per_magnetic_atom": -3.1}, {"order": "spins opposed in all of the Sb–Sb pairs at 6.33 Å and all at 6.49 Å", "energy_meV_per_magnetic_atom": -2.6}, {"order": "spins opposed in all of the Sb–Sb pairs at 6.33 Å and none at 6.49 Å", "energy_meV_per_magnetic_atom": -0.6}, {"order": "parallel spins", "energy_meV_per_magnetic_atom": 0}]}, "ground_state": {"method": "r²SCAN+rVV10", "program": "dft", "energy_above_hull_meV_per_atom": 93}, "notes_on_the_results": {"notes": ["By their coarse meshes of k-points, the list's energies can be several meV off.", "Spins are parallel out to 3.75 Å, and opposed in 1/3 of the Cl2–Cl2 pairs at 3.79 Å and in all at 4.19 Å. The spins form (001) layers 1.5 to 3.2 Å apart, three up and three down. With its spins parallel, the net moment is 0.96 μB per formula unit, which counts the spin outside the spheres too.", "This is the lowest state found from 11 collinear starts. The list's distances and energies, per magnetic atom, are from rougher runs with fewer k-points, on the structure relaxed from parallel spins. With the two compared states relaxed and with the full k-points, this state lies 3.9 meV per magnetic atom below parallel spins. The list leaves out further states, from −0.3 up. In the list, the states at −0.6 and 0 are metals. The atoms that count as magnetic here are all of the Sb and 2/3 of the Cl.", "In r²SCAN+rVV10, a gap as narrow as this crystal's is often half the real one, or less.", "By the formula's charges, its Sb has a partly filled s shell, so in the real crystal those ions may split into two valences, and have no moments. In our tests the lowest forms of BaBiO₃, SrBiO₃ and BiO₂ had two Bi sites and no moments."]}}